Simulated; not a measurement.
{"series": "The resistivity of foreign atoms on the Cu site of Cu2Al3", "what_changes": "the foreign element", "about": "These values are gathered from the members' own records, and the series may have further members that aren't given here. A pair of members is compared in the methods that have both. The methods disagree on it if two put it in opposite orders, each by more than any stated margin, and it's otherwise too close to tell if one is within that margin. Signs are counted likewise. A percentage is null where the mean size is within the margin. Agreement between methods doesn't show that they're right.", "quantities": [{"quantity": "the added resistivity in the dilute limit, in µΩ·cm per at.%, as a mean over directions", "methods_and_checks": ["The cold residual resistivity of a lone relaxed defect, by plane-wave PAW DFT, with no spin–orbit coupling. This method passed its lab check on elemental metals. The main method differed from the measured residual resistivities of 67 solutes and vacancies, in 12 elemental metals, by 30% on average, where our limit for passing is 35%. The 6 vacancies were off by a factor of 1.6 on average (5 too high), and the 12 solutes in cobalt by a factor of 1.6 on average (11 too low). The worst was a magnetic solute, too low by a factor of 4.9 in r²SCAN, but within a quarter in three other functionals. The main method differed from 6 less certain values, among them Ru's only two, by a factor of 2.3 on average. We found no measurement for Rh, Ir or a compound."], "members": [{"member": "C bound to a vacancy on the Cu site", "note": "Even the large cell's outer half moves by 0.03 Å (rms), where under 0.01 is usual, so the defect's resistivity and energy may depend on the cell.", "r²SCAN": 33.8, "PBEsol": 31.6, "RPBE": 28.1, "LAK": 33.6}, {"member": "N bound to a vacancy on the Cu site", "r²SCAN": 31.3, "PBEsol": 27.8, "RPBE": 24.5, "LAK": 31.4}, {"member": "O bound to a vacancy on the Cu site", "note": "Another form lies within 0.04 eV, and may be the real one.", "r²SCAN": 25.5, "PBEsol": 22.7, "RPBE": 20.3, "LAK": 25.6}, {"member": "Cl bound to a vacancy on the Cu site", "note": "In r²SCAN it's only metastable, since the same atoms are 0.11 eV lower as a pair: Cl near the Cu site, with its atom gone and one or more others displaced.", "r²SCAN": 29.8, "PBEsol": 26.5, "RPBE": 24.3, "LAK": 29.7}], "agreement": {"margin": 0.1, "all methods": {"on_each_member's_sign": {"agree": 4, "disagree": 0}, "on_each_pair's_order": {"agree": 6, "disagree": 0}}, "PBEsol against r²SCAN": {"on_each_member's_sign": {"agree": 4, "disagree": 0}, "on_each_pair's_order": {"agree": 6, "disagree": 0}, "mean_difference": -2.95, "mean_absolute_difference_as_percent_of_the_mean_size": 9.8, "mean_absolute_difference_in_changes_between_members_as_percent_of_their_mean_size": 16.7}, "RPBE against r²SCAN": {"on_each_member's_sign": {"agree": 4, "disagree": 0}, "on_each_pair's_order": {"agree": 6, "disagree": 0}, "mean_difference": -5.8, "mean_absolute_difference_as_percent_of_the_mean_size": 19.3, "mean_absolute_difference_in_changes_between_members_as_percent_of_their_mean_size": 18.9}, "LAK against r²SCAN": {"on_each_member's_sign": {"agree": 4, "disagree": 0}, "on_each_pair's_order": {"agree": 6, "disagree": 0}, "mean_difference": -0.025, "mean_absolute_difference_as_percent_of_the_mean_size": 0.4, "mean_absolute_difference_in_changes_between_members_as_percent_of_their_mean_size": 4.2}}}]}